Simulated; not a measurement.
{"series": "The residual resistivity of Cu (fcc) with N between the sites", "what_changes": "their number", "about": "These values are gathered from the members' own records, and the series may have further members that aren't given here. A pair of members is compared in the methods that have both. The methods disagree on it if two put it in opposite orders, each by more than any stated margin, and it's otherwise too close to tell if one is within that margin. Signs are counted likewise. A percentage is null where the mean size is within the margin. Agreement between methods doesn't show that they're right.", "quantities": [{"quantity": "the residual resistivity, in µΩ·cm", "methods_and_checks": ["The Kubo–Greenwood formula on plane-wave DFT in VASP, with our own extrapolation from an added scattering rate η to none, in three random supercells of about 200 sites, with their atoms at rest after relaxations by a learned potential and then PBEsol. That potential alone chose the place between the sites. The cells' scatter leaves a value unsure by several per cent or more, in all the methods alike, so close members' order is unsure. We didn't calculate whether a crystal would hold so much disorder. We compared about 680 of our results with about 3 defects for each 100 sites, in PBEsol, with the dilute limit by another method and program, which they needn't match exactly. In hosts with ample carriers, about 530 defects with no spin gave a median of 0.99 times that limit, with four fifths between 0.78 and 1.22 times, and all between 0.3 and 2.5. Another 70 weak scatterers, whose limit is under 5 µΩ·cm, gave 0.8 to 2.3 times, and 34 that were run with spin 0.2 to 1.9. In semimetals and other hosts with few carriers, 46 gave 0.1 to 3.3 times. That leaves out the cases that we call unresolved and ten whose guests lay in another place, and no larger amount was compared. The functionals share these errors, so their spread is no bound on them. This method narrowly passed its lab check on crystals. r²SCAN (or PBEsol, for three with moments) was off by a factor of 1.32 on average, where our limit for passing is 1.35, against the measured residual resistivities of 21 crystals with 2 to 26% of vacancies or solutes. It gave 0.6 to 1.3 times the measured value, but 3.5 times for one nitride whose perfect crystal is unstable. It put in the right order all ten pairs that differ only in amount, and whose measured values differ by over 20%. None had interstitials or exchanged atoms, and none was of NiAl, TiN, Ru, Mo, Rh or Ir."], "members": [{"member": "2.9 for each 100 of all its sites", "r²SCAN": 26.5, "PBEsol": 26.3, "LDA": 26.3}, {"member": "5.8 for each 100 of all its sites", "r²SCAN": 60.9, "PBEsol": 60.1, "LDA": 60.2}, {"member": "12.0 for each 100 of all its sites", "r²SCAN": 134.0, "PBEsol": 129.0, "LDA": 130.0}], "agreement": {"margin": 2.0, "all methods": {"on_each_member's_sign": {"agree": 3, "disagree": 0}, "on_each_pair's_order": {"agree": 3, "disagree": 0}}, "PBEsol against r²SCAN": {"on_each_member's_sign": {"agree": 3, "disagree": 0}, "on_each_pair's_order": {"agree": 3, "disagree": 0}, "mean_difference": -2.0, "mean_absolute_difference_as_percent_of_the_mean_size": 2.7, "mean_absolute_difference_in_changes_between_members_as_percent_of_their_mean_size": 4.5}, "LDA against r²SCAN": {"on_each_member's_sign": {"agree": 3, "disagree": 0}, "on_each_pair's_order": {"agree": 3, "disagree": 0}, "mean_difference": -1.63, "mean_absolute_difference_as_percent_of_the_mean_size": 2.2, "mean_absolute_difference_in_changes_between_members_as_percent_of_their_mean_size": 3.5}}}]}